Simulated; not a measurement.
{"formula": "C6H5BrN2", "space_group": "P2_1/c", "property": "band gap under pressure", "method": {"name": "r²SCAN+rVV10, from cells of slightly less and more volume with the shape and atoms relaxed, at 0 K", "program": "dft", "known_error": "In our tests of r²SCAN on nine mostly stiff crystals without moments, the gap's dE/d ln V was on average 1.0 eV from the measured one and its dE/dP 7 meV per GPa, though a soft crystal's error per GPa can be many times that."}, "notes": ["Its molecules, chains or layers are only weakly bound to one another, so the modulus, and any slope per GPa, is rough."], "caution": "Some of these results are doubtful; see the notes after them.", "values": {"gap_slope_with_pressure_meV_per_GPa": 41.6, "gap_slope_with_log_volume_eV": -0.53, "least_direct_gap_slope_with_log_volume_eV": -0.53, "hydrostatic_bulk_modulus_GPa": 12.7}, "structure": {"cell": {"a": 7.198, "b": 12.221, "c": 8.537, "beta": 118.67}, "sites": [["C", "4e", 0.0705, 0.1424, 0.4593], ["C", "4e", 0.0986, 0.6824, 0.2043], ["C", "4e", 0.1425, 0.7052, 0.7258], ["C", "4e", 0.2215, 0.6091, 0.3399], ["C", "4e", 0.3089, 0.67, 0.8842], ["C", "4e", 0.3878, 0.6496, 0.4946], ["H", "4e", 0.0477, 0.6473, 0.6213], ["H", "4e", 0.1889, 0.5223, 0.3271], ["H", "4e", 0.3538, 0.5847, 0.9124], ["H", "4e", 0.4888, 0.5987, 0.6072], ["H", "4e", 0.4548, 0.209, 0.3691], ["N", "4e", 0.2025, 0.1103, 0.5943], ["N", "4e", 0.4245, 0.7426, 0.0119], ["Br", "4e", 0.2832, 0.0864, 0.1736]], "relaxed_in": "r²SCAN+rVV10", "starting_structure": "a measured one from the Crystallography Open Database"}, "ground_state": {"method": "r²SCAN+rVV10", "program": "dft", "energy_above_hull_meV_per_atom": 300, "band_gap_eV": 1.91, "magnetic_order": "none"}, "notes_on_the_results": {"notes": ["With 2% less and more volume (steps of 0.02 in ln V), and the shape and atoms relaxed, the pressure changes by +0.27 and −0.24 GPa, which is a bulk modulus of 12.7 GPa. Each 1% of volume changes a by 0.44%, b by 0.19% and c by 0.64%, and the angles too.", "The r²SCAN+rVV10 gap changes by +11 meV when squeezed and by −10 meV when stretched, so dE/d ln V is −0.53 eV and dE/dP is 41.6 meV per GPa.", "The gap stays direct, so the least direct gap has nearly the same slope.", "Its elastic constants didn't settle whether the structure is mechanically stable, and these results are for it with its symmetry kept.", "A slope of under 1 eV in the volume is within the method's error, so even its sign is unsure.", "The remaining notes are on the crystal's structure and ground state.", "In our tests on crystals of molecules, so narrow a gap in r²SCAN+rVV10 was typically 25 to 40% narrower than HSE06's, which may itself be too narrow."]}, "run_times": {"this_property": ["r²SCAN+rVV10 relaxation in a fixed cell, 9 runs (56 atoms, 60 k-points): from 28 s (1 step) to 1.7 min (9 steps) on 16 vCPUs (Intel Xeon), summing to 9.0 min.", "r²SCAN+rVV10 single point with band energies, 3 runs (56 atoms, 20 k-points, bands at 16 k-points): 10 to 22 s each on 16 vCPUs (Intel Xeon), summing to 46 s.", "Together these used 2.6 vCPU-hours."]}}